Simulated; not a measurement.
{"formula": "GeAs2O4", "space_group": "P2_1/c", "property": "point defect", "of": {"defect": "interstitial O"}, "method": {"name": "HSE06 supercell at one k-point, with the atoms held where r²SCAN left them after a search in PBEsol, and corrected for its size", "program": "VASP 6.6.1, with our DFT code for the band gap and the permittivities, and pydefect 0.10.1 for the correction"}, "notes": ["Charges from 0 to −2 were calculated, in a supercell of 84 atoms whose images lie 10.5 Å apart. There, at one mean-value k-point, away from Γ, VASP relaxed nine defect structures with PBEsol, and then, with r²SCAN, the best at each charge that the defect held. A relaxation stops, often at its first step in the second functional, once it is predicted to gain under 4 meV more in the first or 8 meV in the second, and that gain is counted. One that runs out of steps may have up to 50 meV left. The size correction (after Kumagai and Oba) uses a static permittivity of 7.8 to 16.6 by axis.", "Only its likeliest places were calculated, so a lower one may have been missed. Only the nearest neighbours are listed, so longer bonds may be left out.", "The remaining notes are on the crystal's structure and ground state.", "The gap in r²SCAN is typically 20 to 30% too narrow, by our tests."], "caution": "Some of these results are doubtful; see the notes after them.", "values": {"host_band_gap_eV": 3.98, "stable_charges": [0, -2], "further_charges_may_be_stable": true, "transition_levels": [{"charges": "0/-2", "above_valence_band_eV": 2.07, "below_conduction_band_eV": 1.91}]}, "structure": {"cell": {"a": 6.948, "b": 11.802, "c": 5.835, "beta": 110.27}, "sites": [["Ge", "4e", 0.0034, 0.1766, 0.4376], ["As", "4e", 0.2713, 0.5867, 0.7144], ["As", "4e", 0.3775, 0.1403, -0.0005], ["O", "4e", 0.1661, 0.703, 0.5212], ["O", "4e", 0.1737, 0.2269, 0.8097], ["O", "4e", 0.2173, 0.0172, 0.972], ["O", "4e", 0.4613, 0.1056, 0.7471]], "relaxed_in": "r²SCAN", "starting_structure": "a guess, made by putting other elements into another crystal's structure, and relaxing or resizing it with learned potentials"}, "ground_state": {"method": "r²SCAN", "program": "our DFT code", "energy_above_hull_meV_per_atom": 147, "magnetic_order": "none"}, "notes_on_the_results": {"notes": ["VASP then ran HSE06 on four of the defect's structures and on the perfect cell, with the atoms held. Those are the states that were stable in r²SCAN or might become so, and the hybrid hasn't tested any other charge. The valence-band top is the perfect cell's highest level, moved by r²SCAN's step from its k-point to the true top, and the gap of 4.0 eV is HSE06's by our DFT code.", "As the Fermi level rises through the gap, the defect's charge goes from 0 to −2. (0/−2) lies 2.07 eV above the valence-band top and 1.91 eV below the conduction-band bottom. It takes more than one electron at once (negative U), and there the charge −1 lies 0.63 eV higher. No positive state was found to be stable in the gap.", "Counting from the valence-band top, the study from r²SCAN's energies, in the same gap, has (0/−2) at 1.93 eV.", "At a charge of −2, it has 1 As at 1.76 Å and 1 Ge at 1.88 Å, and one Ge atom has moved 0.7 Å towards it. At a charge of 0, it has 1 As at 1.64 Å.", "No run was made at a positive charge, since the search stops where PBEsol shows no level of the defect's own for more holes, so such a state isn't ruled out.", "HSE06 often makes so wide a gap too narrow, by a few tenths of an eV or, in the widest, by over 2 eV, so levels may lie further from one edge or both than is given, and one just inside the true gap may be missed."], "on_the_method": {"known_error": "This sort of defect wasn't checked systematically, but donors' levels deeper than 0.1 eV were 0.3 eV from measured ones on average, and anion vacancies' 0.5 eV."}}, "run_times": {"this_property": ["Our DFT code, r²SCAN single point (28 atoms, 24 k-points): 35 s on 4 vCPUs (Intel Xeon).", "Our DFT code, HSE06 single point with band energies (28 atoms, 12 k-points, bands at 4 k-points): 1.8 min on 16 vCPUs (AMD EPYC).", "Our DFT code, r²SCAN single point with band energies (28 atoms, 48 k-points, bands at 4 k-points): 14 s on 16 vCPUs (Intel Xeon).", "Our DFT code, r²SCAN DFPT Γ-point phonons, permittivity and Born charges with their ground state (28 atoms, 24 k-points, further k-points of its own for the field's response): 50 s on 16 vCPUs (AMD EPYC).", "pydefect, finite-size charge corrections, 16 runs: 2 to 5 s each on 4 vCPUs, summing to 52 s.", "Its runs, timed or not, include those on the perfect crystal, and the semilocal search for the defect's structures."]}}